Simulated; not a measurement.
{"formula": "MoP2", "space_group": "Cmc2_1", "property": "surface energy and work function", "of": {"face": "(0 1 0)", "termination": "P, with Mo at 1.20 Å beneath it as cut"}, "method": {"name": "r²SCAN on a slab", "program": "dft", "known_error": "In our r²SCAN tests, work functions were 0.2 eV too low on average and up to 0.7 (37 faces of 16 crystals), and five elements' mean surface energies within 21% of measurement; compounds' are untested."}, "notes": ["The surface stress is rough: in our test on one face of a metal, it went from 0.8 to 1.9 N/m with the mesh and the thickness.", "The cut breaks 12.6 Mo–P (2.51 Å) bonds per nm², for the two new faces together.", "The slab is bare and stoichiometric. A learned potential (PET-OMat) chose its cut and starting positions, from which r²SCAN relaxed it. A reconstruction may have been missed, and no other thickness was tried."], "caution": "The crystal's structure or ground state is in some doubt; see the notes after the results.", "values": {"surface_energy_J_per_m2": 1.38, "work_function_eV": 4.89, "tensile_surface_stress_averaged_over_directions_N_per_m": 1.5, "outer_atoms_move_out_from_slab_middle_A": {"P": -0.01}}, "structure": {"cell": {"a": 3.162, "b": 11.197, "c": 5.001}, "sites": [["Mo", "4a", 0, 0.0934, 0], ["P", "4a", 0, 0.2995, 0.1967], ["P", "4a", 0, 0.4311, 0.8808]], "relaxed_in": "r²SCAN", "starting_structure": "a calculated one from the Materials Project", "slab": {"atoms": 18, "thickness_A": 16.8, "surface_cell": {"a": 3.16, "b": 5.0, "gamma": 90.0}}}, "ground_state": {"method": "r²SCAN", "program": "dft", "energy_above_hull_meV_per_atom": 0, "magnetic_order": "none"}, "notes_on_the_results": {"notes": ["The remaining notes are on the crystal's structure and ground state.", "Learned potentials relaxed some other structures of this formula and put them higher, and DFT didn't calculate them, so one may still be lower."]}, "run_times": {"this_property": ["The learned potential PET-OMat, first guess at the structure, which DFT may not use (6 atoms): 9 s on 4 vCPUs (AMD EPYC).", "The learned potential PET-OMat, screening and relaxations of candidate slabs, 3 runs (at most 112 atoms): from 25 s (1 face) to 2.3 min (13 faces) on 16 vCPUs, summing to 3.2 min.", "r²SCAN relaxation in a fixed cell, 5 runs (cell with vacuum): from 16 s (18 atoms, 96 k-points, 6 steps) to 2.8 min (48 atoms, 30 k-points, 6 steps) on 16 vCPUs (AMD EPYC), summing to 6.8 min.", "r²SCAN single point, 3 runs: from 47 s (6 atoms, 2,376 k-points) to 97 s (18 atoms, 198 k-points, cell with vacuum) on 4 vCPUs (Intel Xeon), summing to 3.4 min.", "r²SCAN single point, 6 runs: from 24 s (6 atoms, 2,255 k-points) to 2.0 min (48 atoms, 72 k-points, cell with vacuum) on 16 vCPUs, summing to 6.8 min.", "Together these used 4.7 vCPU-hours.", "These runs were for 5 cuts of its faces together."]}}